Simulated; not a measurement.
{"formula": "Bi2MnCrO6", "space_group": "P1", "property": "effective masses", "method": {"name": "r²SCAN+U without spin–orbit coupling or phonons, as the bare bands' conductivity masses, averaged over each edge's carriers at 300 K", "program": "The DFT code and BoltzTraP2 26.3.1", "known_error": "We have no test on magnets, whose masses depend strongly on the functional and the U."}, "notes": ["A carrier's mass is the harmonic mean over directions.", "The distance to the next band is the least at one k-point, among the states within 0.1 eV of the edge.", "A density-of-states mass is that of one band with both spins which would hold as many carriers.", "Spin–orbit coupling on its heavy atoms can change the masses markedly.", "The moments are held in their order, which a real crystal may have lost at 300 K. Another order, even of nearly the same energy, can halve or double a heavy mass.", "These masses can depend strongly on the U, and with the same U two codes differed by a quarter in one of our tests. Real carriers in such a crystal may hop as small polarons, which are left out.", "Coordinates of k are in the reciprocal axes of the conventional cell.", "The remaining notes are on the crystal's structure and ground state.", "In our tests on oxides, the gap in r²SCAN with a U missed measured ones by 0.5 eV on average, and was about as often too wide as too narrow.", "r²SCAN+U can choose the wrong magnetic order, or give one to a crystal that really has none."], "caution": "Some of these results are doubtful; see the notes after them.", "values": {"electron_mass_mₑ": 1.0, "electron_masses_by_direction_mₑ": {"at 10° from a": 0.66, "at 10° from b": 0.73, "at 2° from the normal to the ab plane": 14}, "electron_density_of_states_mass_mₑ": 1.1, "effective_density_of_conduction_states_at_300_K_per_cm3": 2.8e+19, "conduction_bottom_at": "Γ", "distance_to_the_next_conduction_band_of_its_spin_eV": 1.67, "distance_to_the_conduction_bottom_of_the_other_spin_eV": 1.51, "hole_mass_mₑ": 2.5, "hole_masses_by_direction_mₑ": {"at 13° from the normal to the ab plane": 1.8, "at 23° from [110]": 2.8, "at 18° from [1−10]": 3.5}, "hole_density_of_states_mass_mₑ": 3.9, "effective_density_of_valence_states_at_300_K_per_cm3": 1.9e+20, "valence_top_at": "zone-boundary point k = (0.5, −0.5, 0)", "distance_to_the_next_valence_band_of_its_spin_eV": 0.21, "distance_to_the_valence_top_of_the_other_spin_eV": 1.0}, "structure": {"cell": {"a": 5.392, "b": 5.451, "c": 5.637, "alpha": 118.69, "beta": 117.7, "gamma": 90.14}, "sites": [["Bi", "1a", 0, 0, 0], ["Bi", "1a", 0.4858, 0.5043, 0.0018], ["Mn", "1a", 0.7693, 0.3329, 0.5554], ["Cr", "1a", 0.2806, 0.8421, 0.5664], ["O", "1a", 0.0765, 0.1501, 0.5602], ["O", "1a", 0.1155, 0.6424, 0.1063], ["O", "1a", 0.4506, 0.1083, 0.0492], ["O", "1a", 0.5474, 0.6088, 0.6616], ["O", "1a", 0.6112, 0.1161, 0.6637], ["O", "1a", 0.9645, 0.6384, 0.5547]], "relaxed_in": "r²SCAN+U (U = 1.7 eV on Mn and 1 eV on Cr)", "starting_structure": "a calculated one from the Alexandria database"}, "ground_state": {"method": "r²SCAN+U", "program": "dft", "energy_above_hull_meV_per_atom": 41, "magnetic_order": "ferromagnetic"}, "notes_on_the_results": {"notes": ["The gap of these bands, 0.74 eV, is well under HSE06's, 2.05, but HSE06 can overstate the gaps of such compounds, so either may be the nearer."]}, "run_times": {"this_property": ["r²SCAN+U single point with band energies, 5 runs (10 atoms, 392 k-points, spin-polarised): from 43 s (bands at 226 k-points) to 53 s (bands at 320 k-points) on 16 vCPUs (AMD EPYC), summing to 4.0 min.", "BoltzTraP2, band interpolation and Boltzmann transport (10 atoms, 3 bands, 765 irreducible k-points): 23 s on 4 vCPUs (AMD EPYC).", "Together these used 66 vCPU-minutes."]}}